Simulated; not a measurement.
{"formula": "Pb4Ga4GeS12", "space_group": "P-42_1c", "property": "relaxed structure and ground state", "method": {"name": "HSEsol", "program": "dft", "in_general": "The crystal is relaxed with density functional theory in a plane-wave PAW code, using HSEsol, a hybrid of PBEsol with a quarter of exact exchange at short range, with spin. DFT starts from a learned potential's guess (PET-MAD or PET-OMat) where that lies near the starting structure, and from the starting structure too where the guess goes far. A few collinear magnetic orders are tried wherever a moment survives, and the relaxation keeps the starting symmetry unless such an order lowers it. All this is at 0 K, for perfectly ordered crystals, without zero-point energy, spin–orbit coupling, a Hubbard U or long-range dispersion forces. Here r²SCAN relaxes each crystal first and searches its magnetic orders. HSEsol then relaxes it again on a coarser k-mesh, and its energy is corrected to the usual mesh by the change that r²SCAN shows between the two. In HSE06, where we tested it, that leaves an error of about 2 meV per atom in an insulator, and up to 20 in a metal. Where both functionals give a crystal no moments and a gap of over 0.15 eV, and r²SCAN shows that the coarser mesh displaces its structure, that is corrected in the same way.", "caveats": ["Spin–orbit coupling, which is left out, may narrow this gap. In our tests on 186 insulators with lead, pooled over methods from PBE and r²SCAN to hybrids and G₀W₀, it took 0.3 eV off the gap in the median, and up to 1.4.", "HSEsol keeps HSE06's screening length, which HSE06's authors chose partly by its agreement with 13 solids' measured band gaps, and this crystal may have been among them."]}, "structure": {"cell": {"a": 12.65, "c": 6.088}, "sites": [["Pb", "8e", 0.0078, 0.3172, 0.4114], ["Ga", "8e", 0.1478, 0.7649, 0.9578], ["Ge", "2a", 0, 0, 0], ["S", "8e", 0.0177, 0.6412, 0.9631], ["S", "8e", 0.091, 0.0979, 0.2333], ["S", "8e", 0.1885, 0.7952, 0.3151]], "relaxed_in": "HSEsol", "starting_structure": "a measured one from the Crystallography Open Database", "before_relaxation": {"space_group": "P-42_1c", "cell": {"a": 12.673, "c": 6.128}, "sites": [["Pb", "8e", 0.0106, 0.3139, 0.4118], ["Ga", "8e", 0.1482, 0.7645, 0.9509], ["Ge", "2a", 0, 0, 0], ["S", "8e", 0.0176, 0.6401, 0.9641], ["S", "8e", 0.0933, 0.0957, 0.2388], ["S", "8e", 0.1912, 0.797, 0.3044]]}}, "values": {"volume_Å3_per_atom": 23.2, "density_g_per_cm3": 5.34, "formation_energy_eV_per_atom": -0.684, "band_gap_eV": 3.01, "least_direct_gap_eV": 3.1, "magnetic_order": "none"}, "measured": ["Measured at an unlisted temperature: a = 12.673 Å and c = 6.128 Å (Chen et al., Inorganic Chemistry, 2013; COD 4335589). The relaxed volume is 1.0% smaller. In the measured cell, the relaxed fractional coordinates put every atom within 0.08 Å of its measured place."], "notes_on_the_results": {"notes": ["Relaxed Pb₄Ga₄GeS₁₂: space group P-42_1c, 42 atoms in the primitive cell, 23.20 Å³ per atom, 5.34 g/cm³", "Neighbours: Pb has 5 S at 2.80 to 3.16 Å [2 more S at 3.41 to 3.42 Å]. Ga has 4 S (1 at 2.25 and 3 at 2.27 Å) [GaS₄ tetrahedron, angles 105 to 115°]. Ge has 4 S at 2.21 Å [GeS₄ tetrahedron, angles 100 to 114°]. S1 has 1 Ga at 2.27 Å and 3 Pb (1 at 2.80, 1 at 2.83 and 1 at 3.06 Å). S2 has 1 Ge at 2.21 Å, 1 Ga at 2.25 Å (Ge–S–Ga 104°) and 1 Pb at 3.16 Å. S3 has 2 Ga at 2.27 Å (109° apart) and 1 Pb at 2.92 Å. The shortest Pb–Ga distance is 3.49 Å, Ga–Ge 3.52 Å and Ga–Ga 3.70 Å.", "Formation energy: −0.684 eV per atom, from fcc Pb (space group Fm-3m), α-Ga (space group Cmce), Ge (space group Fd-3m) and orthorhombic S₈ (space group Fddd).", "Magnetism: no moments.", "r²SCAN had relaxed the crystal to 24.15 Å³ per atom.", "Band gap (HSEsol): 3.01 eV, indirect, from Γ to A. The least direct gap is 3.10 eV, at A. Spin–orbit coupling, which is left out, may narrow this gap. In our tests on 186 insulators with lead, pooled over methods from PBE and r²SCAN to hybrids and G₀W₀, it took 0.3 eV off the gap in the median, and up to 1.4. On this structure r²SCAN's gap is 2.68 eV, from M to A, and its least direct gap is 2.77 eV."]}, "run_times": {"this_calculation": ["The learned potential PET-MAD, first guess at the structure, which DFT may not use (42 atoms): 26 s on 4 vCPUs (AMD EPYC).", "r²SCAN single point, 3 runs (42 atoms): from 18 s (12 k-points, spin-polarised) to 63 s (54 k-points) on 16 vCPUs (AMD EPYC), summing to 1.7 min.", "r²SCAN single point (42 atoms, 6 k-points): 20 s on 4 vCPUs (AMD EPYC).", "r²SCAN relaxation (42 atoms, 12 k-points, 5 steps): 40 s on 16 vCPUs (AMD EPYC).", "HSEsol relaxation (42 atoms, 6 k-points, 7 steps): 16 min on 32 vCPUs (AMD EPYC).", "r²SCAN single point with band energies, 2 runs (42 atoms, 12 k-points): 55 s (bands at 25 k-points) and 2.4 min (bands at 35 k-points) on 16 vCPUs (AMD EPYC).", "HSEsol single point (42 atoms, 8 k-points): 2.6 min on 32 vCPUs (AMD EPYC).", "Together these used 11 vCPU-hours."]}}